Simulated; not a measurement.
{"subject": "Diffusion of one Fe adatom at a B step (with a triangular microfacet) of Rh(111)", "series": ["Adatoms at a B step (with a triangular microfacet) of Rh(111), in which the adatom changes", "Fe adatoms at a B step (with a triangular microfacet) of metals' close-packed faces, in which the substrate's metal changes"], "substrate": "The cell has Rh₉₆ and one adatom, in 10.69 × 12.54 Å at 90°, and is 24.7 Å high. It was cut from the fcc crystal (a = 3.780 Å in PBEsol), with close-packed rows along x, and its lowest 48 atoms are held. The slab is the vicinal (3 3 2) face, whose straight steps have no kinks and lie only five or six rows apart. The clean slab was relaxed in each semilocal method, also from one random shake, which found nothing lower by over 0.02 eV. No other reconstruction was tried, whatever the real face does.", "method": {"PBEsol": "Plane-wave PAW in the DFT code, with a cutoff of 420 eV (the middle of a smooth one), 3 × 3 k-points centred on Γ, Gaussian smearing of 0.15 eV extrapolated to zero, and a dipole correction. Spin is collinear, with a free moment. Each site and saddle is converged to 0.03 eV/Å on DFT's own forces, and each saddle's DFT curvature along its path is negative or nearly zero, unless a doubt says otherwise. Forces had an SCF tolerance of 1e-6 eV an atom, which is looser than the default. Each energy had the default, and the program's search for lower electronic states. In a magnetic slab that search keeps the order of the slab's moments.", "r²SCAN+rVV10": "Converged in the same way at its own lattice constant (+0.2%), with a cutoff of 510 eV. Its points began at PBEsol's, and it had no search of its own for other sites or paths.", "RPBE": "Converged in the same way at its own lattice constant (+1.9%), with a cutoff of 420 eV. Its points began at PBEsol's, and it had no search of its own for other sites or paths.", "search": "The learned potential PET-OMat-S v1.0.0, corrected to this case's 35 PBEsol points, proposed the structures. From 19 unlike places it found 8 sites and traced 7 paths between sites, and 3 exchanges with one surface atom, of which DFT followed the lowest if it came within about 0.6 eV of the hops. Every energy here is DFT's, but which sites a saddle joins, and the stability of each point in other directions, rest on that corrected potential.", "left_out": "The energies have no zero-point or thermal part, and no spin–orbit coupling. The cell is neutral, and the surface has no defects but those named."}, "known_errors": ["Against 5 measured barriers along steps, r²SCAN+rVV10's median error is 35% (0.27 eV), and against 10 measured Ehrlich–Schwoebel barriers it is 0.15 eV (120% of their mean size), with 0.68 eV the worst. PBEsol's are 39% and 136%, and RPBE's 30% and 98%. Always guessing the median measured value would err by 18% and 0.05 eV (44%), so both miss our marks. It was noticed afterwards that one measured descent probably counts from a trap at the step's brink. Counted so, r²SCAN+rVV10's median error falls to 0.10 eV (85%), which still misses. Real steps have kinks, at which descent can be easier. On flat faces, mostly of metals, r²SCAN+rVV10's barriers have a median error of 26% against 87 measurements, which misses our mark of 20%.", "Against 26 measured adsorption energies of metal atoms, nearly all on metals, r²SCAN+rVV10's median error is 26% (0.53 eV; always guessing the measured median gives 15%), and it binds too strongly in 21. That misses our mark of 10%.", "A harder search from other starts, begun on another potential, was made for 7 random cases of this sort (1 slower one had not ended, and may do worse). It changed none of 27 barriers by over 0.03 eV, and 1 more had a value in only one of the searches. Rearranged structures are only met by chance, and it met one over 0.1 eV below the usual search's lowest in none of those cases.", "In 4 random cases at steps, one more layer with a finer k-mesh and more vacuum changed barriers by a mean of 0.02 eV (4% of their mean size) and at most 0.05 eV, and adsorption energies by a mean of 0.01 eV (1% or less of their mean size) and at most 0.01 eV. It changed one case's Ehrlich–Schwoebel barriers by more, from +0.09 to -0.06 eV by a hop, and from -0.07 to -0.16 by exchange. Wider terraces weren't tried. "], "meanings": "An adsorption energy is from the clean slab and the free atom, and is negative where the atom binds. The terrace's hop runs along the step, between the first and second rows behind the edge's own. A barrier for descending counts from the lowest site at the brink, or from the terrace's if the brink has none. An Ehrlich–Schwoebel barrier is the descent's saddle less that of the terrace's hop. In an exchange the adatom takes the place of an atom of the edge, and pushes it out to the step's foot. Exchange on the terrace and along the foot isn't covered, though on some (100) faces it is the terrace's easier move.", "doubts": ["Some of these results are doubtful; see the notes after them."], "energies_eV": {"barrier for hopping on the terrace": {"PBEsol": 0.212, "r²SCAN+rVV10": 0.209, "RPBE": 0.184}, "barrier for hopping along the step's foot": {"PBEsol": 0.463, "r²SCAN+rVV10": 0.452, "RPBE": 0.407}, "barrier for descending by a hop": {"PBEsol": 0.696, "r²SCAN+rVV10": 0.742, "RPBE": 0.602}, "Ehrlich–Schwoebel barrier, by a hop": {"PBEsol": 0.563, "r²SCAN+rVV10": 0.614, "RPBE": 0.484}, "barrier for descending by exchange": {"PBEsol": 0.4, "r²SCAN+rVV10": 0.367, "RPBE": 0.358}, "Ehrlich–Schwoebel barrier, by exchange": {"PBEsol": 0.267, "r²SCAN+rVV10": 0.239, "RPBE": 0.24}, "energy at the step's foot, from the terrace": {"PBEsol": -0.802, "r²SCAN+rVV10": -0.79, "RPBE": -0.651}, "adsorption energy at the step's foot": {"PBEsol": -5.484, "r²SCAN+rVV10": -5.075, "RPBE": -4.218}}, "agreement_between_methods": ["The barrier for hopping along the step's foot spans 0.056 eV among these 3 methods, or 13% of their mean size.", "The adsorption energy at the step's foot spans 1.266 eV among these 3 methods, or 26% of their mean size.", "Of descent by a hop and descent by exchange, descent by exchange is lower in PBEsol, r²SCAN+rVV10 and RPBE.", "They agree on the sign of each energy that more than one of them gives."], "rates_per_second": {"about": "At 25, 100, 250 and 400 °C, for crossing one copy of that saddle from the site that its barrier counts from, by transition-state theory with no tunnelling or recrossing. Every method takes PBEsol's prefactors, which treat the adatom alone, on a held slab, as a quantum harmonic oscillator. The prefactors haven't been checked against measurements, and an error of 0.1 eV in a barrier changes a rate 49-fold at 25 °C and 5.6-fold at 400 °C.", "hopping on the terrace": {"prefactor": "2.8e12, 2.8e12, 2.8e12, 2.8e12 (from vibrations of 3.5, 3.7 and 7.2 THz at the site, and 4.7 and 7.2 THz across the saddle)", "PBEsol": "7.2e8, 3.8e9, 2.5e10, 7.2e10", "r²SCAN+rVV10": "8.1e8, 4.2e9, 2.7e10, 7.5e10", "RPBE": "2.2e9, 9.1e9, 4.7e10, 1.2e11", "fastest_over_slowest": "3, 2.4, 1.9, 1.6"}, "hopping along the step's foot": {"prefactor": "2.3e12, 2.3e12, 2.3e12, 2.3e12 (from vibrations of 2.9, 4.7 and 6.7 THz at the site, and 5.6 and 6.9 THz across the saddle)", "PBEsol": "3.5e4, 1.3e6, 8.1e7, 8.0e8", "r²SCAN+rVV10": "5.4e4, 1.8e6, 1.0e8, 9.7e8", "RPBE": "3.1e5, 7.5e6, 2.8e8, 2.1e9", "fastest_over_slowest": "8.8, 5.7, 3.5, 2.6"}, "descending by a hop": {"prefactor": "2.6e12, 2.6e12, 2.6e12, 2.6e12 (from vibrations of 3.3, 3.9 and 7.1 THz at the site, and 5.0 and 7.0 THz across the saddle)", "PBEsol": "4.5e0, 1.0e3, 5.1e5, 1.6e7", "r²SCAN+rVV10": "7.5e-1, 2.5e2, 1.8e5, 7.2e6", "RPBE": "1.7e2, 1.9e4, 4.1e6, 8.1e7", "fastest_over_slowest": "2.3e2, 78, 22, 11"}, "descending by exchange": {"prefactor": "2.8e12, 2.8e12, 2.8e12, 2.8e12 (assumed to be that for hopping on the terrace, so these rates may be tenfold off or more)", "PBEsol": "4.8e5, 1.1e7, 3.9e8, 2.8e9", "r²SCAN+rVV10": "1.7e6, 3.1e7, 8.1e8, 4.9e9", "RPBE": "2.5e6, 4.0e7, 9.8e8, 5.8e9", "fastest_over_slowest": "5.1, 3.7, 2.5, 2.1"}}, "sites_and_saddles_in_PBEsol": {"terrace site": {"nearest_neighbours_A": "2 Rh at 2.35, 1 Rh at 2.36", "distance_beyond_the_edge's_row_A": -3.78, "height_over_the_edge's_row_A": 1.8, "most_displaced_atom_of_the_slab": "Rh, by 0.09 Å", "adatom's_Bader_charge_e": 0.49, "adatom's_Hirshfeld_moment_muB": 3.35, "cell's_moment_muB": 3.99, "change_in_the_work_function_eV": -0.38, "atoms_around_the_adatom_A": "Fe 0.00 0.00 0.00; Rh 1.40 -0.47 -1.83; Rh -1.40 -0.47 -1.83; Rh 0.00 1.88 -1.42; Rh 0.00 -2.73 -2.24; Rh 2.68 1.82 -1.46; Rh -2.68 1.82 -1.46; Rh 0.00 0.68 -3.83"}, "saddle on the terrace": {"energy_over_the_terrace_site_eV": 0.212, "nearest_neighbours_A": "1 Rh at 2.28, 1 Rh at 2.29", "distance_beyond_the_edge's_row_A": -3.33, "height_over_the_edge's_row_A": 1.84, "most_displaced_atom_of_the_slab": "Rh, by 0.11 Å", "adatom's_Bader_charge_e": 0.49, "adatom's_Hirshfeld_moment_muB": 3.36, "cell's_moment_muB": 3.93, "change_in_the_work_function_eV": -0.41, "adatom's_rough_share_of_the_motion_along_the_path": 0.95, "atoms_around_the_adatom_A": "Fe 0.00 0.00 0.00; Rh 0.78 1.48 -1.56; Rh -0.67 -0.95 -1.97; Rh -1.92 1.36 -1.51; Rh 2.05 -0.86 -1.91; Rh -0.61 3.63 -1.22; Rh -3.30 -0.87 -1.96; Rh 3.42 1.39 -1.58; Rh 0.73 -3.17 -2.36; Rh 0.73 0.25 -3.95"}, "site at the brink": {"energy_over_the_terrace_site_eV": 0.079, "nearest_neighbours_A": "2 Rh at 2.34, 1 Rh at 2.38", "distance_beyond_the_edge's_row_A": -1.51, "height_over_the_edge's_row_A": 1.78, "most_displaced_atom_of_the_slab": "Rh, by 0.08 Å", "adatom's_Bader_charge_e": 0.47, "adatom's_Hirshfeld_moment_muB": 3.35, "cell's_moment_muB": 4.21, "change_in_the_work_function_eV": -0.38, "atoms_around_the_adatom_A": "Fe 0.00 0.00 0.00; Rh 1.41 -0.46 -1.81; Rh -1.41 -0.46 -1.81; Rh 0.00 1.87 -1.47; Rh 0.00 -2.68 -2.21; Rh -2.68 1.80 -1.48; Rh 2.68 1.80 -1.48; Rh 0.00 0.74 -3.80"}, "saddle of the descent by a hop": {"energy_over_the_terrace_site_eV": 0.775, "nearest_neighbours_A": "2 Rh at 2.26", "distance_beyond_the_edge's_row_A": 0.91, "height_over_the_edge's_row_A": 1.52, "most_displaced_atom_of_the_slab": "Rh, by 0.11 Å", "adatom's_Bader_charge_e": 0.43, "adatom's_Hirshfeld_moment_muB": 3.42, "cell's_moment_muB": 4.04, "change_in_the_work_function_eV": -0.38, "adatom's_rough_share_of_the_motion_along_the_path": 0.99, "atoms_around_the_adatom_A": "Fe 0.00 0.00 0.00; Rh 1.44 -0.62 -1.63; Rh -1.44 -0.62 -1.63; Rh 0.00 -2.83 -1.99; Rh 0.00 0.62 -3.49; Rh 4.03 -0.63 -1.66; Rh -4.03 -0.63 -1.66; Rh 2.68 -2.87 -2.01; Rh -2.68 -2.87 -2.01"}, "saddle of the descent by exchange": {"energy_over_the_terrace_site_eV": 0.479, "nearest_neighbours_A": "1 Rh at 2.25, 1 Rh at 2.35, 1 Rh at 2.36", "distance_beyond_the_edge's_row_A": -0.85, "height_over_the_edge's_row_A": 1.28, "most_displaced_atom_of_the_slab": "Rh, by 0.98 Å, with its neighbours 1 Fe at 2.25, 2 Rh at 2.50, 2 Rh at 2.76 Å", "adatom's_Bader_charge_e": 0.47, "adatom's_Hirshfeld_moment_muB": 3.2, "cell's_moment_muB": 4.0, "change_in_the_work_function_eV": -0.2, "adatom's_rough_share_of_the_motion_along_the_path": 0.34, "atoms_around_the_adatom_A": "Fe 0.00 0.00 0.00; Rh 0.00 2.02 -0.99; Rh 1.40 -1.21 -1.45; Rh -1.40 -1.21 -1.45; Rh 2.60 1.09 -1.10; Rh -2.60 1.09 -1.10; Rh 0.00 0.03 -3.36; Rh 0.00 -3.42 -1.84; Rh 1.38 2.31 -3.05; Rh -1.38 2.31 -3.06"}, "site at the step's foot": {"energy_over_the_terrace_site_eV": -0.802, "nearest_neighbours_A": "1 Rh at 2.40, 2 Rh at 2.51, 1 Rh at 2.56, 1 Rh at 2.57", "distance_beyond_the_edge's_row_A": 2.25, "height_over_the_edge's_row_A": -0.16, "most_displaced_atom_of_the_slab": "Rh, by 0.09 Å", "adatom's_Bader_charge_e": 0.52, "adatom's_Hirshfeld_moment_muB": 3.28, "cell's_moment_muB": 3.84, "change_in_the_work_function_eV": -0.1, "atoms_around_the_adatom_A": "Fe 0.00 0.00 0.00; Rh 0.00 -1.02 -2.17; Rh 1.34 1.27 -1.70; Rh -1.35 1.27 -1.69; Rh 1.33 -2.18 -0.21; Rh -1.34 -2.18 -0.21; Rh 2.68 -0.98 -2.10; Rh -2.69 -0.98 -2.10; Rh 0.00 3.55 -1.35"}, "saddle along the step's foot": {"energy_over_the_terrace_site_eV": -0.339, "nearest_neighbours_A": "1 Rh at 2.30, 1 Rh at 2.31, 2 Rh at 2.59", "distance_beyond_the_edge's_row_A": 2.16, "height_over_the_edge's_row_A": -0.18, "most_displaced_atom_of_the_slab": "Rh, by 0.17 Å", "adatom's_Bader_charge_e": 0.54, "adatom's_Hirshfeld_moment_muB": 3.35, "cell's_moment_muB": 4.12, "change_in_the_work_function_eV": -0.12, "adatom's_rough_share_of_the_motion_along_the_path": 0.95, "atoms_around_the_adatom_A": "Fe 0.00 0.00 0.00; Rh 0.00 1.48 -1.76; Rh 0.00 -2.30 -0.13; Rh 1.34 -0.89 -2.02; Rh -1.34 -0.89 -2.02; Rh 2.68 -2.17 -0.17; Rh -2.68 -2.17 -0.17; Rh -2.68 1.38 -1.72; Rh 2.68 1.38 -1.72; Rh 0.00 -3.23 -2.53; Rh 1.35 3.65 -1.33; Rh -1.35 3.65 -1.33; Rh 0.00 0.21 -4.11"}}, "clean_surface": {"work_function_eV": {"PBEsol": 5.09, "r²SCAN+rVV10": 5.02, "RPBE": 4.78}, "largest_Hirshfeld_moment_of_an_atom_muB": {"PBEsol": 0.0, "r²SCAN+rVV10": 0.73, "RPBE": 0.0}}, "free_atom": {"moment_muB": {"PBEsol": 4.0, "r²SCAN+rVV10": 4.0, "RPBE": 4.0}}, "notes_on_the_results": {"doubts": ["The clean slab is magnetic in r²SCAN+rVV10 (up to 0.73 μB on an atom), but not in PBEsol and RPBE. That magnetism may be an error of the functional, which its values then carry."]}, "run_times": ["r²SCAN+rVV10 relaxation of a bulk metal in the DFT code (1 atoms): 9 s on 8 vCPUs (AMD EPYC).", "r²SCAN+rVV10 relaxation of a clean slab (96 atoms): 7,066 s on 16 vCPUs (AMD EPYC).", "PBEsol relaxation of a bulk metal in the DFT code (1 atoms): 8 s on 8 vCPUs (AMD EPYC).", "PBEsol relaxation of a clean slab, 2 runs (96 atoms): 196 to 647 s each on 16 vCPUs (AMD EPYC).", "search for sites and paths on the learned potential PET-OMat-S v1.0.0 (97 atoms): 269 s on 8 vCPUs (AMD EPYC).", "PBEsol single points that steer the search in the DFT code, 9 runs (97 atoms): 13 to 26 s each on one H100.", "search for sites and paths on the learned potential PET-OMat-S v1.0.0, corrected to the DFT points so far, 3 runs (97 atoms): 214 to 336 s each on 8 vCPUs (AMD EPYC).", "PBEsol points that settle a minimum, and its search for lower states, in the DFT code, 3 runs (97 atoms): 35 to 36 s each on one H100.", "PBEsol points that settle a saddle, and its search for lower states, in the DFT code, 4 runs (97 atoms): 41 to 134 s each on one H100.", "PBEsol single point of a clean slab, with the search for lower states, in the DFT code (96 atoms): 812 s on 16 vCPUs (AMD EPYC).", "PBEsol states of a free atom in the DFT code (1 atoms): 20 s on 8 vCPUs (AMD EPYC).", "PBEsol single points for the adatom's vibrations in the DFT code, 6 runs (97 atoms): 37 to 49 s each on one H100.", "r²SCAN+rVV10 single point of a clean slab, with the search for lower states, in the DFT code (96 atoms): 2,138 s on 16 vCPUs (Intel Xeon 6975P-C).", "r²SCAN+rVV10 states of a free atom in the DFT code (1 atoms): 74 s on 8 vCPUs (AMD EPYC).", "r²SCAN+rVV10 points that settle a minimum, and its search for lower states, in the DFT code, 3 runs (97 atoms): 74 to 83 s each on one H100.", "r²SCAN+rVV10 points that settle a saddle, and its search for lower states, in the DFT code, 4 runs (97 atoms): 97 to 133 s each on one H100.", "RPBE relaxation of a bulk metal in the DFT code (1 atoms): 8 s on 8 vCPUs (AMD EPYC).", "RPBE relaxation of a clean slab, 2 runs (96 atoms): 241 to 549 s each on 16 vCPUs (AMD EPYC).", "RPBE single point of a clean slab, with the search for lower states, in the DFT code (96 atoms): 771 s on 16 vCPUs (AMD EPYC).", "RPBE states of a free atom in the DFT code (1 atoms): 76 s on 8 vCPUs (AMD EPYC).", "RPBE points that settle a minimum, and its search for lower states, in the DFT code, 3 runs (97 atoms): 34 to 42 s each on one H100.", "RPBE points that settle a saddle, and its search for lower states, in the DFT code, 4 runs (97 atoms): 42 to 51 s each on one H100."]}